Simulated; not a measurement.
{"title": "HF breaking the Si–Si back bond of (*Si)₃Si(OH), on Si(111), with one OH on each top Si atom", "sort": "cleavage of a back bond", "process": "chemical etching, by neutral molecules or atoms in a vacuum, with no ions, light or solvent", "equation": "(*Si)₃Si(OH) + HF(g) → (*Si)₂SiF(OH) + *SiH", "notation": "A star marks an atom that is bound to the rest of the solid, a dot a dangling bond, and (g) one molecule or atom in the gas.", "surface": "Si(111), with one OH on each top Si atom.", "molecules": ["HF, hydrogen fluoride"], "series": [{"series": "A molecule breaks one of a surface atom's bonds (the proton's relay: none; the surface: Si(111), with one OH on each top Si atom; the site: 1; the bond: to *Si (a back bond); the atom's end groups: (OH); the atom's bonds to the solid: 3)", "what_changes": "the etchant", "here": "HF"}, {"series": "A molecule breaks one of a surface atom's bonds (the etchant: HF; the surface: Si(111), with one OH on each top Si atom; the site: 1; the bond: to *Si (a back bond); the atom's end groups: (OH); the atom's bonds to the solid: 3)", "what_changes": "the proton's relay", "here": "none"}, {"series": "A molecule breaks one of a surface atom's bonds (the etchant: HF; the proton's relay: none; the atom's end groups: (OH); the atom's bonds to the solid: 3; the kind of bond: one to the solid)", "what_changes": "the surface and its site, and where an atom has unlike bonds the one that breaks", "here": "Si(111), with one OH on each top Si atom; site 1; (*Si)₃Si(OH); bond to *Si (a back bond)"}], "method": {"slab": "The slab was cut from the bulk crystal, with 3 bilayers and an H-capped back. The lowest bilayer and its H are held. The best arrangements from annealing with the learned potential PET-MAD-S were at most 0.01 eV lower in DFT. For this record DFT relaxed all but the 27 held atoms of the slab's 81 (Si₅₄H₁₈O₉), in a periodic cell of 11.53 by 11.53 Å at 120° (1.15 nm²) that is 25 Å high. The cell's sides and the held atoms' places were set beforehand, with our DFT code, another plane-wave PAW code.", "dft": "Plane-wave PAW DFT in VASP 6.6.1, with a cutoff of 500 eV, a 2×2 mesh of k-points shifted from Γ by 0.5 and 0.5 of a step, Gaussian smearing of 0.01 eV and a dipole correction. Each gas is one molecule in a box, at the same cutoff. The PAW datasets are VASP's F_GW_new, H_GW, O_GW_new and Si, whose projectors are applied in real space on slabs. Structures were converged on r²SCAN+rVV10's own forces, to 0.03 eV/Å unless a doubt says otherwise, by our optimiser, in which a learned potential only chooses the next point. Each energy is then a single point from a fresh start, with its total moment held at a whole number. Where a closed shell on a slab had orbitals that polarise easily, or a narrow gap, a start with opposed moments was tried too, and a triplet if that won, if the gap was narrow or, in r²SCAN+rVV10, if one atom had filled and empty levels close together. A molecule with a small gap was tried at other total moments. Other methods began from r²SCAN+rVV10's moments, and on a slab kept an open shell's total. The lowest state is given, and that search can miss a lower one. The values in HSE06-D3(BJ), rev-vdW-DF2 and RPBE are such single points on r²SCAN+rVV10's structures, and not those methods' own minima or saddles. RPBE has no dispersion term, so can put a state that dispersion binds, as it does a large adsorbed molecule, far too high. Short launches in RPBE start each run, seed its spins, and print the charges of r²SCAN+rVV10's orbitals, which they then hold still. Their energies and forces, of which VASP can warn, aren't used. HSE06's exact exchange is on VASP's coarser grid (PRECFOCK = Fast), which by an estimate puts about 1% of such cases off by 0.02 to 0.05 eV, or over 10% of a small value.", "search": "Paths were searched with the potential PET-MAD (PET-MAD-S 1.6, learned from r²SCAN without spin), with D3(BJ) added. From 3 choices of reacting atoms it relaxed 189 poses with the bonds half made, tried to climb from 18 of them to saddles, and drove the bonds from 16 other starts, and found 22 paths, repeats included. 6 of the lowest paths were then tried in DFT. The record gives one that runs downhill from the gas if there is one, and otherwise the lowest, preferring those without side reactions. Each saddle has a negative curvature in DFT, and was followed down on both sides. A lower path, or another reaction altogether, may exist. Any barrier between the gas and the path's start wasn't searched for in DFT. Beside those counts, a second search from 32 new starts, with another learned potential, offered DFT two further paths. The lowest product was also sought by a second search, from new starts.", "clusters": "A value “on a cluster” is the slab's in HSE06-D3(BJ), plus the named method's less HSE06-D3(BJ)'s on H17FOSi7, which is cut from each structure around the reacting atoms, with H on its 15 cut bonds. A gas is its own cluster. Those runs are PySCF's, all-electron and scalar-relativistic (X2C), with density fitting and no counterpoise correction. The functionals are in x2c-TZVPPall with added diffuse functions, and the VV10 and rVV10 terms are evaluated on densities that were converged without them. CCSD(T) is on restricted Hartree–Fock orbitals in x2c-TZVPPall, with a frozen core, and without the empty natural orbitals that MP2 and HSE06 hardly fill. MP2 adds those orbitals and the step to x2c-QZVPPall with diffuse functions, without extrapolating. Whatever the cluster leaves out, such as most of a molecule's binding by dispersion, stays the hybrid's. As a test of the cut, the change from r²SCAN+rVV10 to HSE06-D3(BJ) in the barrier differs by 0.00 eV between cluster and slab, or 0% of that value. In six steps of deposition, ωB97M-V's values on a cluster lay a mean 0.07 eV (6%) from its values on the whole slab in our DFT code, mostly binding more, and 0.19 eV (25%) for one adsorption.", "zero_point_terms": "They are harmonic, from the vibrations of 11 atoms at and around the reacting bonds, with all the others held. DFT's are from central differences of 0.03 Å, which soften the turning of an X–H, so that a free H₂'s or HF's reads up to about 200i cm⁻¹. "}, "known_errors": ["Where 17 saddles from the same search were set against experiments, mostly for small molecules on silicon and metals, r²SCAN+rVV10's energy from the gas was off by 0.38 eV on average (70% of their mean size), and too low in 16. Against seven measured activation energies of eliminations from silanes, halodisilanes and germanes in the gas, r²SCAN+rVV10 with zero-point terms was off by 0.18 eV on average (8%), and missed our mark on the changes between like reactions (0.28 eV off, or about 100% of their mean size). On those molecules ωB97M-V (7%) and CCSD(T) (5%) met our marks. The highest step of one atom's removal didn't predict the measured activation energies of eight whole etches of Si and SiO₂, and missed our mark. Three of those, all by halogens or their atoms, had a stage for which no path to a stable product was found, and the other five were off by 0.8 eV on average (about 80%). These checks, and any counts of repeated searches, are from calculations in our DFT code, another code. The quickest 26 of 28 steps that were searched afresh in both codes had the same sort of outcome, though in one a search found only a part of the path. Their r²SCAN+rVV10 barriers and other energies differed by a mean 0.018 eV (under 2%), and by at most 0.05 eV but for two reaction energies (0.13 and 0.28 eV), whose searches probably found different products. The other 2 weren't compared.", "In a random 44 steps with a whole barrier, a harder search from another seed moved that by a mean 0.04 eV (3%), and lowered no highest saddle by over 0.05 eV, but in two it found only a barrier 0.3 or 0.5 eV (5 or 48%) higher. Of eight with a partial or stray path, it lowered one by 1.05 eV (75% of those barriers' mean). Of 11 with no barrier, it gave a saddle in one. ", "Energies are electronic ones, extrapolated to no smearing, with no zero-point, thermal or entropy terms and no spin–orbit coupling. They hold for this slab and coverage, and the slab's size wasn't varied for this case."], "doubts": ["The full, ordered layer is an idealised ending."], "reacting_bonds": {"mechanism_searched": "The reacting Si atom gains F, and the Si atom from which it parts gains H.", "site_and_mechanism": "directly", "bonds_to_form": ["Si46–F82", "Si45–H83"], "bonds_to_break": ["F82–H83", "Si46–Si45"]}, "outcome": "Two saddles were found on the path.", "values": [{"quantity": "barrier", "definition": "The energy of saddle 1 less that of the path's start. It's the path's largest rise from a minimum to a later saddle.", "eV": {"r²SCAN+rVV10": 1.77, "CCSD(T) on a cluster": 2.13, "HSE06-D3(BJ)": 1.99, "rev-vdW-DF2": 1.69, "RPBE": 1.86, "ωB97M-V on a cluster": 2.03}, "agreement": "The slab's 3 methods with dispersion span 0.30 eV, or 17% of r²SCAN+rVV10's value.", "zero_point_term_to_add_eV": {"r²SCAN+rVV10": -0.15}}, {"quantity": "saddle's energy from the gas", "definition": "The energy of saddle 1 less that of the reactants apart. It's negative where the saddle lies below the gas's level.", "eV": {"r²SCAN+rVV10": 0.95, "CCSD(T) on a cluster": 1.46, "HSE06-D3(BJ)": 1.25, "rev-vdW-DF2": 0.91, "RPBE": 1.46, "ωB97M-V on a cluster": 1.32}, "agreement": "The slab's 3 methods with dispersion agree on the sign, and span 0.34 eV, or 36% of r²SCAN+rVV10's value. RPBE, without dispersion, has the same sign as r²SCAN+rVV10.", "zero_point_term_to_add_eV": {"r²SCAN+rVV10": -0.07}}, {"quantity": "reverse barrier", "definition": "The energy of saddle 1 less that of the path's end. It's the largest such rise on the way back from the path's end.", "eV": {"r²SCAN+rVV10": 1.77, "CCSD(T) on a cluster": 2.15, "HSE06-D3(BJ)": 1.83, "rev-vdW-DF2": 1.59, "RPBE": 1.54, "ωB97M-V on a cluster": 2.13}, "agreement": "The slab's 3 methods with dispersion span 0.24 eV, or 14% of r²SCAN+rVV10's value.", "zero_point_term_to_add_eV": {"r²SCAN+rVV10": -0.12}}, {"quantity": "adsorption energy", "definition": "The energy of the path's start less that of the reactants apart. It's negative where the gas binds, before it reacts. Only places near the reacting sites were searched.", "eV": {"r²SCAN+rVV10": -0.82, "CCSD(T) on a cluster": -0.67, "HSE06-D3(BJ)": -0.74, "rev-vdW-DF2": -0.78, "RPBE": -0.4, "ωB97M-V on a cluster": -0.71}, "agreement": "The slab's 3 methods with dispersion agree on the sign, and span 0.08 eV, or 10% of r²SCAN+rVV10's value. RPBE, without dispersion, has the same sign as r²SCAN+rVV10.", "zero_point_term_to_add_eV": {"r²SCAN+rVV10": 0.08}}, {"quantity": "reaction energy", "definition": "The energy of the path's end less that of the reactants apart. It's negative where the step releases energy. The product is the minimum in which this path ends, and may not be the lowest.", "eV": {"r²SCAN+rVV10": -0.82, "CCSD(T) on a cluster": -0.68, "HSE06-D3(BJ)": -0.57, "rev-vdW-DF2": -0.68, "RPBE": -0.08, "ωB97M-V on a cluster": -0.81}, "agreement": "The slab's 3 methods with dispersion agree on the sign, and span 0.25 eV, or 30% of r²SCAN+rVV10's value. RPBE, without dispersion, has the same sign as r²SCAN+rVV10.", "zero_point_term_to_add_eV": {"r²SCAN+rVV10": 0.05}}], "rate_constants": {"about": "log₁₀ of rates in s⁻¹ over one saddle at one site, by harmonic transition-state theory. Each takes its method's energies, and r²SCAN+rVV10's quantum vibrations of the atoms that the zero-point terms cover, with those under 50 cm⁻¹ raised to that. The spread is that of the methods with dispersion. It isn't the whole error, since tunnelling, other paths, anharmonic motion and the other atoms' entropy are left out. None is given where a barrier is too low for the theory, or from a molecule that the method binds by under 3kT. They haven't been checked against measurements, and aren't rates of growth or etching.", "tables": [{"of": "From the gas over saddle 1. It's for a free site and an ideal gas at 1 Torr, and holds while adsorbed molecules mostly desorb again. None is given where they would mostly fill the site.", "rates": [{"celsius": 250, "log10_per_second": {"r²SCAN+rVV10": -5.9, "CCSD(T) on a cluster": -10.8, "HSE06-D3(BJ)": -8.8, "rev-vdW-DF2": -5.5, "RPBE": -10.8, "ωB97M-V on a cluster": -9.4}, "spread_in_decades": 5.3}, {"celsius": 600, "log10_per_second": {"r²SCAN+rVV10": -2.4, "CCSD(T) on a cluster": -5.4, "HSE06-D3(BJ)": -4.2, "rev-vdW-DF2": -2.2, "RPBE": -5.4, "ωB97M-V on a cluster": -4.6}, "spread_in_decades": 3.2}]}, {"of": "From the path's start over saddle 1. The molecule can desorb instead, so this doesn't rank gases by how readily they react.", "rates": [{"celsius": 25, "log10_per_second": {"r²SCAN+rVV10": -14.8, "CCSD(T) on a cluster": -20.9, "HSE06-D3(BJ)": -18.6, "rev-vdW-DF2": -13.5, "RPBE": -16.4, "ωB97M-V on a cluster": -19.3}, "spread_in_decades": 7.4}, {"celsius": 250, "log10_per_second": {"r²SCAN+rVV10": -2.9, "CCSD(T) on a cluster": -6.4, "HSE06-D3(BJ)": -5.1, "rev-vdW-DF2": -2.2, "RPBE": -3.8, "ωB97M-V on a cluster": -5.5}, "spread_in_decades": 4.2}, {"celsius": 600, "log10_per_second": {"r²SCAN+rVV10": 3.5, "CCSD(T) on a cluster": 1.4, "HSE06-D3(BJ)": 2.2, "rev-vdW-DF2": 3.9, "RPBE": 3.0, "ωB97M-V on a cluster": 2.0}, "spread_in_decades": 2.5}]}, {"of": "Backwards from the path's end over saddle 1.", "rates": [{"celsius": 25, "log10_per_second": {"r²SCAN+rVV10": -15.1, "CCSD(T) on a cluster": -21.5, "HSE06-D3(BJ)": -16.1, "rev-vdW-DF2": -12.2, "RPBE": -11.2, "ωB97M-V on a cluster": -21.2}, "spread_in_decades": 9.3}, {"celsius": 250, "log10_per_second": {"r²SCAN+rVV10": -2.8, "CCSD(T) on a cluster": -6.4, "HSE06-D3(BJ)": -3.4, "rev-vdW-DF2": -1.1, "RPBE": -0.6, "ωB97M-V on a cluster": -6.3}, "spread_in_decades": 5.3}, {"celsius": 600, "log10_per_second": {"r²SCAN+rVV10": 3.8, "CCSD(T) on a cluster": 1.6, "HSE06-D3(BJ)": 3.5, "rev-vdW-DF2": 4.8, "RPBE": 5.1, "ωB97M-V on a cluster": 1.7}, "spread_in_decades": 3.2}]}]}, "notes": ["A separate search over sites and conformers found no product of this equation alone that lies more than 0.05 eV below this path's."], "states": {"about": "All of these are r²SCAN+rVV10's, unless a key names another method. An atom's number is its place in the cell, and a bonded neighbour is any atom within about 1.3 times the sum of the covalent radii, which at a saddle can be a mere contact. Energies count from the surface before the step, with any arriving gas far away. An imaginary wavenumber is from DFT's curvature along a direction that the optimiser's model gave, so its size is roughly a lower limit. Stiff vibrations are the harmonic ones above 1300 cm⁻¹, of the atoms around the reacting bonds alone. A slab's gap and edges are those of the whole thin slab at its k-points, surface states and underside included, so they aren't the material's own. Those points omit Γ, so they can overstate even the slab's gap, and serve only to compare states. Where a molecule has no bound empty level, its LUMO is a state of its box. The dipole is the whole cell's, and is positive where its positive end is on top. Bader's charges are left out where their basins were doubtful, and on a slab with covalent bonds between like atoms, where their signs can mislead. Hirshfeld's are on another scale, and are usually several times smaller. ", "in_order": [{"state": "the surface before the step", "is": "a minimum", "lengths_Å": {"Si46–Si45": 2.34}, "stiff_vibrations_per_cm": [3772], "bonded_neighbours_Å": {"Si45": "Si46 2.34, Si30 2.35, Si54 2.35, Si48 2.35", "Si46": "O64 1.67, Si45 2.34, Si37 2.35, Si43 2.35"}, "hirshfeld_charges_e": {"Si45": -0.02, "Si46": 0.15}, "gap_eV": {"r²SCAN+rVV10": 1.3, "HSE06-D3(BJ)": 1.74}, "band_edges_from_the_vacuum_eV": {"r²SCAN+rVV10": {"highest_filled": -4.56, "lowest_empty": -3.26}, "HSE06-D3(BJ)": {"highest_filled": -4.92, "lowest_empty": -3.18}}, "dipole_e_Å": 0.24}, {"state": "the arriving gas", "is": "a molecule of HF", "lengths_Å": {"F82–H83": 0.92}, "stiff_vibrations_per_cm": [4055], "bonded_neighbours_Å": {"F82": "H83 0.92", "H83": "F82 0.92"}, "hirshfeld_charges_e": {"F82": -0.22, "H83": 0.22}, "homo_lumo_gap_eV": {"r²SCAN+rVV10": 9.72, "HSE06-D3(BJ)": 10.73}}, {"state": "the path's start", "is": "a minimum", "energy_eV": -0.82, "lengths_Å": {"Si46–F82": 3.55, "Si45–H83": 3.39, "F82–H83": 1.0, "Si46–Si45": 2.36}, "stiff_vibrations_per_cm": [2622, 3696], "bonded_neighbours_Å": {"Si45": "Si46 2.36, Si54 2.36, Si48 2.36, Si30 2.37", "Si46": "O64 1.71, Si43 2.34, Si37 2.34, Si45 2.36", "F82": "H83 1.00", "H83": "F82 1.00"}, "hirshfeld_charges_e": {"Si45": -0.02, "Si46": 0.16, "F82": -0.17, "H83": 0.12}, "gap_eV": {"r²SCAN+rVV10": 1.3, "HSE06-D3(BJ)": 1.74}, "dipole_e_Å": 0.04}, {"state": "saddle 1", "is": "a saddle", "energy_eV": 0.95, "lengths_Å": {"Si46–F82": 2.93, "Si45–H83": 1.73, "F82–H83": 1.45, "Si46–Si45": 2.69}, "angles_deg": {"H83–F82–Si46": 29, "Si45–Si46–F82": 62, "F82–H83–Si45": 134, "Si46–Si45–H83": 42}, "imaginary_wavenumber_per_cm": 835, "stiff_vibrations_per_cm": [1385, 3499], "bonded_neighbours_Å": {"Si45": "H83 1.73, Si48 2.36, Si54 2.36, Si30 2.39, Si46 2.69", "Si46": "O64 1.66, H83 1.81, Si37 2.32, Si43 2.34, Si45 2.69", "F82": "none", "H83": "Si45 1.73, Si46 1.81"}, "hirshfeld_charges_e": {"Si45": 0.04, "Si46": 0.21, "F82": -0.21, "H83": 0.0}, "gap_eV": {"r²SCAN+rVV10": 1.31, "HSE06-D3(BJ)": 1.74}, "dipole_e_Å": -0.28}, {"state": "intermediate 1", "is": "a minimum", "energy_eV": 0.47, "lengths_Å": {"Si46–F82": 3.3, "Si45–H83": 1.57, "F82–H83": 2.86, "Si46–Si45": 3.13}, "other_bonds_since_the_reactants": "Si46–H83 formed"}, {"state": "saddle 2", "is": "a saddle", "energy_eV": 0.74, "lengths_Å": {"Si46–F82": 2.53, "Si45–H83": 1.56, "F82–H83": 2.35, "Si46–Si45": 3.18}, "angles_deg": {"H83–F82–Si46": 39, "Si45–Si46–F82": 60, "F82–H83–Si45": 94, "Si46–Si45–H83": 5}, "imaginary_wavenumber_per_cm": 221, "stiff_vibrations_per_cm": [2030, 3431], "bonded_neighbours_Å": {"Si45": "H83 1.56, Si30 2.32, Si48 2.33, Si54 2.33", "Si46": "H83 1.64, O64 1.64, Si37 2.32, Si43 2.34", "F82": "none", "H83": "Si45 1.56, Si46 1.64"}, "hirshfeld_charges_e": {"Si45": 0.08, "Si46": 0.3, "F82": -0.26, "H83": -0.09}, "gap_eV": {"r²SCAN+rVV10": 1.24, "HSE06-D3(BJ)": 1.69}, "dipole_e_Å": -0.28}, {"state": "the path's end", "is": "a minimum", "energy_eV": -0.82, "lengths_Å": {"Si46–F82": 1.63, "Si45–H83": 1.49, "F82–H83": 2.34, "Si46–Si45": 3.36}, "stiff_vibrations_per_cm": [2105, 3371], "bonded_neighbours_Å": {"Si45": "H83 1.49, Si30 2.30, Si54 2.33, Si48 2.34", "Si46": "F82 1.63, O64 1.66, Si37 2.37, Si43 2.37", "F82": "Si46 1.63", "H83": "Si45 1.49"}, "hirshfeld_charges_e": {"Si45": 0.03, "Si46": 0.3, "F82": -0.18, "H83": -0.09}, "gap_eV": {"r²SCAN+rVV10": 1.39, "HSE06-D3(BJ)": 1.82}, "dipole_e_Å": 0.04}]}, "structures": {"about": "Positions in Å of the reacting groups and the atoms that hold them, with the vacuum along +z. The minima and saddles are r²SCAN+rVV10's. The slab is periodic in its plane, so two bonded atoms may be printed a cell apart.", "the path's start": "Si30 3.84 2.23 11.44; Si37 5.77 5.54 13.75; Si43 1.88 5.53 13.69; Si45 3.84 2.21 13.81; Si46 3.81 4.47 14.47; Si48 5.75 1.06 14.59; Si54 1.93 1.05 14.57; O64 3.73 4.58 16.17; F82 3.77 2.51 17.42; H83 3.74 3.40 16.99", "saddle 1": "Si30 3.85 2.28 11.44; Si37 5.84 5.50 13.64; Si43 1.89 5.51 13.74; Si45 3.85 2.09 13.82; Si46 3.90 4.66 14.59; Si48 5.81 1.01 14.58; Si54 1.91 1.00 14.60; O64 4.04 5.13 16.17; F82 3.87 2.63 16.69; H83 3.86 2.99 15.29", "saddle 2": "Si30 3.84 2.20 11.33; Si37 5.84 5.58 13.71; Si43 1.88 5.61 13.83; Si45 3.84 1.95 13.64; Si46 3.90 4.91 14.79; Si48 5.79 1.09 14.57; Si54 1.91 1.08 14.60; O64 4.05 5.39 16.35; F82 3.86 2.95 16.38; H83 3.80 3.45 14.08", "the path's end": "Si30 3.85 2.14 11.27; Si37 5.78 5.63 13.86; Si43 1.91 5.63 13.88; Si45 3.87 2.16 13.57; Si46 3.85 5.13 15.15; Si48 5.78 1.18 14.50; Si54 1.97 1.18 14.52; O64 3.88 6.19 16.42; F82 3.88 3.73 16.00; H83 3.86 3.65 13.66"}, "run_times": ["search for the step's paths with the learned potential PET-MAD and D3(BJ) (83 atoms): 4,223 s on 16 vCPUs (AMD EPYC).", "starts for a second search with the learned potential PET-MAD and D3(BJ) (83 atoms): 158 s on 8 vCPUs (Intel Xeon).", "searches for saddles and their ends with a learned potential, and not DFT (83 atoms): 93 s on one shared H100.", "single points on a second search's paths with the learned potential PET-MAD and D3(BJ) (83 atoms): 140 s on 4 vCPUs (AMD EPYC).", "search for the lowest product with the learned potential PET-MAD and D3(BJ) (83 atoms): 280 s on 16 vCPUs (AMD EPYC).", "first guesses at the step's saddles with the learned potential PET-MAD and D3(BJ) (83 atoms): 371 s on 16 vCPUs (AMD EPYC).", "relaxations with a learned potential, and not DFT (83 atoms): 35 s on one shared H100.", "checks of the proposed structures with the learned potential PET-MAD and D3(BJ) (83 atoms): 17 s on 8 vCPUs (AMD EPYC).", "single points of a molecule or a capped cluster in HSE06-D3(BJ), ωB97M-V, r²SCAN+rVV10, in a triple-zeta basis, in PySCF, 6 runs (2 to 26 atoms): 10 to 290 s each on 8 vCPUs (AMD EPYC).", "CCSD(T) of a molecule or a capped cluster in a triple-zeta basis, with MP2 in a quadruple-zeta one, in PySCF, 5 runs (24 to 26 atoms): 819 to 1,850 s each on 16 vCPUs (AMD EPYC, Intel Xeon).", "CCSD(T) of a molecule or a capped cluster in a triple-zeta basis, with MP2 in a quadruple-zeta one, in PySCF (2 atoms): 10 s on 8 vCPUs (AMD EPYC)."]}